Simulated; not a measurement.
{"formula": "Y3Sc", "space_group": "Cmcm", "property": "plasma frequency and Fermi velocity", "method": {"name": "r²SCAN", "program": "The DFT code and BoltzTraP2 26.3.1", "known_error": "In our tests on 28 metals, its plasma frequencies missed the measured ones by 13% in the median and were mostly too high, most of all in the magnets Fe and FeSn, at 1.7 and 2.6 times the measured."}, "notes": ["BoltzTraP2 interpolated the bands from 381 irreducible k-points. The sums over the Fermi surface are at 300 K, without spin–orbit coupling. The plasma frequency is Drude's, unscreened. All electrons are taken to have one mean free path λ, which isn't calculated. Correlations that make electrons heavier are left out.", "These are the figures of the magnetic order that is given, and can change much with that order.", "The remaining notes are on the crystal's structure and ground state.", "r²SCAN can give a metal moments that are too large, or that the real one lacks, and can choose the wrong order."], "caution": "The crystal's structure or ground state is in some doubt; see the notes after the results.", "values": {"plasma_frequency_eV": 2.57, "rms_fermi_velocity_1e5_m_per_s": 3.02, "resistivity_times_mean_free_path_1e-16_ohm_m2": 24.0, "lowest_plasma_frequency_eV": 2.07, "highest_plasma_frequency_eV": 3.33, "resistivity_times_mean_free_path_along_best_axis_1e-16_ohm_m2": 15.0, "resistivity_times_mean_free_path_along_worst_axis_1e-16_ohm_m2": 34.9, "spin_polarisation_of_current_percent": 2}, "structure": {"cell": {"a": 7.124, "b": 12.324, "c": 5.735}, "sites": [["Y", "4c", 0, 0.083, 0.25], ["Y", "8g", 0.2465, 0.3357, 0.25], ["Sc", "4c", 0, 0.5806, 0.25]], "relaxed_in": "r²SCAN", "starting_structure": "a calculated one from the Alexandria database"}, "ground_state": {"method": "r²SCAN", "program": "dft", "energy_above_hull_meV_per_atom": 33, "magnetic_order": "ferromagnetic"}, "notes_on_the_results": {"notes": ["The plasma frequency is 3.33 eV along c, 2.10 along b and 2.07 along a, with a root mean square of 2.57.", "The resistivity times λ is 15.0 × 10⁻¹⁶ Ω m² along c, 34.0 along b and 34.9 along a, with a harmonic mean of 24.0.", "The mean plasma frequency is 1.83 eV for the majority spin and 1.80 eV for the minority spin, which add in squares. In these sums the two spins have 0.39 and 0.48 states per eV and atom, with root-mean-square velocities of 3.21 and 2.84 × 10⁵ m/s. With one relaxation time, the current's spin polarisation is 2%, in favour of the majority spin.", "The remaining notes are on the crystal's structure and ground state.", "Another structure of this formula, one built by analogy with a form of Ho₃Sc, in space group P6_3/mmc, lies 10 meV per atom below the crystal."]}, "run_times": {"this_property": ["r²SCAN single point with band energies, 5 runs (8 atoms, 360 k-points, spin-polarised): from 18 s (bands at 60 k-points) to 96 s (bands at 381 k-points) on 16 vCPUs, summing to 3.5 min.", "BoltzTraP2, band interpolation and Boltzmann transport, 3 runs (8 atoms): from 6 s (22 bands, 60 irreducible k-points) to 8 s (22 bands, 381 irreducible k-points) on 4 vCPUs (Intel Xeon), summing to 20 s.", "Together these used 58 vCPU-minutes."]}}